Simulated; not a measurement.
{"material": "amorphous ZrO₂", "defect": "interstitial Zn", "method": "These results are calculated by density functional theory, in the hybrid HSE06 unless a key names another functional. The film is modelled by 6 periodic cells, with no surface, which were chosen from 12 for a low energy and a wide gap. First the learned potential PET-MAD-S 1.6 quenched them from the melt at about 70 K/ps, with springs to keep hot anions from pairing. r²SCAN then aged each by keeping whichever of over 100 local disturbances lowered it, and r²SCAN+rVV10 relaxed it to zero stress. Plain r²SCAN then relaxed its atoms once more. Each site is a random hollow of a cell. The film only relaxes about the defect, and isn't melted or annealed with it, so an impurity that was there during growth may be bonded otherwise. The search can move the defect by a bond or more, and to another place at each charge. Our plane-wave PAW DFT code relaxed each charge at fixed volume and spin, first in r²SCAN (500 eV) from distorted starts and from the neighbouring charges' structures, and then in HSE06 (450 eV) from the best of those, at Γ. Spin–orbit coupling and zero-point motion are left out. Charged cells have Kumagai and Oba's correction, and vertical levels that of Gake et al., both in our own code, with the film's dielectric constants from perturbation theory in r²SCAN, at Γ in one to three of its cells.", "known_error": "In our tests, mostly on vacancies, H and main-group guests in oxides and nitrides, a site's thermodynamic level in HSE06 moved by 0.05 eV in VASP at the same structures (root mean square), by 0.2 in a cell four times as large, and by 0.2 with 60% more starts, which moved a mean of six sites by 0.1. Most hardly moved, and a few by 1 eV or more. Those starts moved HSE06's vertical levels by 0.4 eV, and formation energies in both HSE06 and r²SCAN by 0.2, apart from two sites in Si₃N₄. Where we compared them, HSE06's gaps of such cells lay from about 1.5 eV under measured ones (SiO₂ and AlN) to about 1 over (Nb₂O₅), so whether a level near an edge is in a real film's gap isn't settled.", "check_against_measurements": "In HSE06, eleven vertical levels in amorphous oxides were 0.9 eV from measured absorption, photoemission and detrapping energies (root mean square), which misses our bar of 0.6, though an absorption also has the attraction that these leave out. The error in a change was 1.2 eV, against 2.1 for predicting none. HSE06's thermodynamic levels in two silicate glasses failed against redox potentials in melts: under 80% of pairs were in order, and changes were worse than predicting none. A melt compensates each charge and these cells don't, and the errors follow the defect's charge, by about 1 eV for each unit.", "definitions": "A level is the Fermi level at which two relaxed charges are equal in energy, whatever barrier lies between them. A vertical level keeps the atoms of its first charge, and has no attraction between electron and hole. Each method's edges are its own highest filled and lowest empty levels of the same cell with nothing added. They can be tail states, and they and the film's own traps can lie on the miscoordinated atoms that a fast quench leaves. U is the level at which a charge gains an electron less that at which it loses one. It is given only at sites where every carrier is on or beside the defect, and the spin on the Zn changes in both steps with no bond between anions made or broken, so its mean needn't be the difference of the mean levels. A carrier counts as spread if under about half of it lies in a sphere of 15 atoms' volume. So small a cell can't hold a shallow, hydrogen-like state. A state with no unpaired electron is spin-restricted. Each method has its own state of each charge, which is the lowest that it found, except that one with a spread carrier has to be 0.7 eV lower to count, and one with a carrier trapped elsewhere 0.5 eV. Charges that weren't tried can be lower, as the film itself can trap further carriers. A bond is any contact within 0.45 Å of the covalent radii's sum that no third atom bridges at over 80°. Formation energies have the Fermi level at the method's own valence edge, and exchange atoms with hcp Zn. They leave out what the glass itself gained, where undoing the defect shows a gain. If the Zn held all the change, its formal valence would be the charge. An atom's spin or share is that in its Voronoi cell.", "charges_tried": ["+2", "+1", "0"], "site": "3 of 6", "place_angstrom": [5.76, 1.54, 8.08], "the_host_cells_atoms_by_number_of_bonds_in_r2scan": {"O": {"2": 2, "3": 44, "4": 26}, "Zr": {"5": 1, "6": 14, "7": 17, "8": 4}}, "structure_before_relaxing_made_from_the_r2scan_host": {"lattice_angstrom": [[10.934, -0.122, 0.162], [-0.114, 11.28, 0.072], [0.161, 0.07, 10.862]], "positions_angstrom": {"O1": [3.13, 9.31, 3.2], "O2": [2.6, 5.38, 9.8], "O3": [5.47, 4.79, 5.38], "O4": [10.8, 6.61, 10.31], "O5": [4.55, 7.03, 3.26], "O6": [2.62, 10.76, 8.12], "O7": [4.6, 0.75, 9.43], "O8": [3.43, 4.46, 2.07], "O9": [6.38, 7.21, 7.99], "O10": [10.29, 1.44, 11.53], "O11": [7.09, 6.42, 3.68], "O12": [6.81, 1.28, 4.74], "O13": [9.45, -0.11, 6.65], "O14": [0.7, 9.49, 3.93], "O15": [7.52, 9.7, 7.96], "O16": [8.4, 7.69, 9.93], "O17": [2.09, 2.19, 8.44], "O18": [2.09, 0.56, 2.9], "O19": [9.95, 2.79, 7.47], "O20": [8.09, 10.7, 4.19], "O21": [4.83, 9.09, 8.9], "O22": [7.8, 10.85, 10.19], "O23": [1.36, 7.56, 6.01], "O24": [4.35, 2.72, 0.36], "O25": [3.5, 4.63, 7.32], "O26": [9.49, 7.07, 3.08], "O27": [10.01, 9.75, 10.71], "O28": [7.24, 2.45, 10.12], "O29": [2.85, 8.97, 0.73], "O30": [9.56, 6.37, 6.43], "O31": [8.59, 5.69, 1.14], "O32": [11.3, 3.45, 9.98], "O33": [6.01, 9.33, 2.89], "O34": [0.92, 5.54, 1.14], "O35": [10.4, 11.09, 2.65], "O36": [4.42, 11.37, 4.52], "O37": [10.81, 5.21, 4.39], "O38": [1.76, 3.09, 3.58], "O39": [4.76, 0.81, 1.92], "O40": [8.69, 3.93, 5.16], "O41": [4.44, 7.04, 6.27], "O42": [0.84, 10.7, 6.16], "O43": [-0.87, 3.77, 2.12], "O44": [10.79, 1.36, 4.8], "O45": [3.03, 5.32, 4.55], "O46": [4.48, 3.01, 3.83], "O47": [6.97, 3.86, 3.37], "O48": [7.43, 1.69, 7.17], "O49": [7.08, 4.29, 7.31], "O50": [3.61, 6.7, 0.73], "O51": [1.58, 7.08, 3.39], "O52": [0.49, 8.33, 1.2], "O53": [8.52, -2.15, 1.88], "O54": [2.6, 1.38, 5.91], "O55": [9.32, 8.7, 5.12], "O56": [7.27, 0.68, 1.59], "O57": [3.28, 9.25, 5.98], "O58": [-0.09, 0.63, 8.6], "O59": [2.0, -0.06, 10.96], "O60": [5.85, 5.12, 1.22], "O61": [8.75, 4.98, 9.45], "O62": [4.89, 2.57, 6.55], "O63": [2.16, 8.43, 9.18], "O64": [5.61, 5.13, 9.49], "O65": [1.75, 2.48, 11.95], "O66": [5.15, 10.12, 0.27], "O67": [11.18, 5.35, 8.0], "O68": [6.61, 9.12, 5.47], "O69": [5.36, 10.92, 7.0], "O70": [6.27, 7.72, 11.27], "O71": [10.48, 8.63, 8.12], "O72": [1.26, 3.57, 6.27], "Zr73": [6.75, 3.14, 5.47], "Zr74": [9.7, 6.71, 8.46], "Zr75": [10.09, 10.6, 4.74], "Zr76": [8.11, 3.04, 8.47], "Zr77": [9.52, 7.8, 0.93], "Zr78": [0.22, 1.96, 2.57], "Zr79": [1.01, 1.56, 10.16], "Zr80": [1.61, 5.07, 3.0], "Zr81": [6.15, 0.06, 3.25], "Zr82": [8.96, -0.27, 1.03], "Zr83": [0.53, 1.47, 6.7], "Zr84": [10.26, 4.59, 0.39], "Zr85": [1.49, 9.95, 1.99], "Zr86": [1.77, 4.26, 8.33], "Zr87": [3.31, 3.48, 5.48], "Zr88": [4.24, 4.82, 10.97], "Zr89": [5.41, 5.53, 7.36], "Zr90": [6.99, 5.89, -0.26], "Zr91": [7.69, 8.39, 3.82], "Zr92": [8.64, 5.02, 3.35], "Zr93": [4.13, 0.97, 7.46], "Zr94": [3.44, 10.21, 9.93], "Zr95": [5.26, 5.06, 3.3], "Zr96": [5.36, 8.72, 6.94], "Zr97": [4.59, 8.38, 1.72], "Zr98": [3.38, 2.28, 2.22], "Zr99": [1.96, 7.23, 10.82], "Zr100": [10.34, 4.45, 6.24], "Zr101": [7.32, 11.15, 6.26], "Zr102": [2.62, 10.86, 4.73], "Zr103": [10.79, 7.36, 4.73], "Zr104": [9.37, 10.25, 8.75], "Zr105": [3.12, 7.51, 4.69], "Zr106": [1.57, 9.12, 7.35], "Zr107": [6.62, 9.15, 9.83], "Zr108": [5.93, 1.19, 10.98], "Zn109": [5.76, 1.54, 8.08]}}, "gap_in_hse06_ev": 5.15, "gap_in_r2scan_ev": 3.99, "levels": [{"charges": "+2/+1", "above_valence_edge_in_hse06_ev": 3.94, "below_conduction_edge_in_hse06_ev": 1.21, "above_valence_edge_in_r2scan_ev": 3.06}, {"charges": "+1/0", "above_valence_edge_in_hse06_ev": 3.24, "below_conduction_edge_in_hse06_ev": 1.91, "above_valence_edge_in_r2scan_ev": 2.45}, {"charges": "+2/0", "above_valence_edge_in_hse06_ev": 3.59, "below_conduction_edge_in_hse06_ev": 1.56, "above_valence_edge_in_r2scan_ev": 2.76}], "vertical_levels": [{"from_charge": "+1", "to_charge": "+2", "above_valence_edge_in_hse06_ev": 2.19, "below_conduction_edge_in_hse06_ev": 2.95}, {"from_charge": "+1", "to_charge": "0", "above_valence_edge_in_hse06_ev": 4.52, "below_conduction_edge_in_hse06_ev": 0.63}, {"from_charge": "0", "to_charge": "+1", "above_valence_edge_in_hse06_ev": 2.04, "below_conduction_edge_in_hse06_ev": 3.11}], "u_by_charge_in_hse06_ev": {"+1": -0.7}, "states_in_hse06": [{"charge": "+2", "unpaired_electrons": 0, "lowest_of_the_charges_tried_at_fermi_levels": "below 3.59 eV", "formation_energy_in_r2scan_ev": -3.45, "correction_included_in_hse06_ev": 0.63, "bonds_of_the_added_Zn": "O at 2.03, O at 2.03, O at 2.09, O at 2.16, O at 2.21 Å", "unpaired_electrons_tried_in_either_method": [0], "starts": {"HSE06": 2, "r²SCAN": 11}, "largest_force_ev_per_angstrom": 0.012, "relaxed_positions_of_atoms_that_moved_over_0.15_angstrom": {"O3": [5.43, 4.62, 5.45], "O10": [10.22, 1.4, 11.38], "O24": [3.97, 2.88, 0.07], "O28": [6.94, 2.36, 9.85], "O39": [4.88, 0.96, 1.77], "O48": [7.56, 1.74, 7.08], "O50": [3.46, 6.73, 0.88], "O62": [4.85, 2.63, 7.09], "O64": [5.57, 4.97, 9.46], "O70": [6.17, 7.62, 11.22], "Zr73": [6.9, 3.15, 5.49], "Zr88": [4.15, 4.97, 11.03], "Zr93": [4.11, 0.8, 7.35], "Zr107": [6.59, 9.0, 9.77], "Zr108": [6.18, 0.79, 10.93], "Zn109": [5.1, 2.88, 9.16]}}, {"charge": "+1", "unpaired_electrons": 1, "carriers": "on or beside the defect", "formation_energy_in_r2scan_ev": -0.39, "correction_included_in_hse06_ev": 0.23, "bonds_of_the_added_Zn": "O at 1.92, O at 2.01, O at 2.07 Å", "atoms_with_most_spin": [{"atom": "Zn109", "spin": 0.36}, {"atom": "Zr88", "spin": 0.14, "from_the_added_atom_angstrom": 2.9, "bonds": "O at 2.04, O at 2.06, O at 2.08, O at 2.13, O at 2.15, O at 2.23 Å"}], "other_minima": [{"uncorrected_energy_over_this_in_hse06_ev": 0.19, "unpaired_electrons": 1, "carriers": "some trapped elsewhere in the film"}, {"uncorrected_energy_over_this_in_hse06_ev": 0.22, "unpaired_electrons": 1}], "unpaired_electrons_tried_in_either_method": [1], "starts": {"HSE06": 3, "r²SCAN": 20}, "largest_force_ev_per_angstrom": 0.032, "relaxed_positions_of_atoms_that_moved_over_0.15_angstrom": {"O2": [2.56, 5.6, 9.73], "O7": [4.67, 0.8, 9.21], "O36": [4.37, 11.38, 4.79], "O69": [5.58, 10.74, 7.01], "Zr93": [4.24, 0.71, 6.99], "Zr96": [5.49, 8.6, 6.94], "Zr108": [6.03, 1.08, 11.02], "Zn109": [3.87, 2.55, 9.37]}}, {"charge": "0", "unpaired_electrons": 0, "carriers": "on or beside the defect", "lowest_of_the_charges_tried_at_fermi_levels": "above 3.59 eV", "formation_energy_in_r2scan_ev": 2.06, "bonds_of_the_added_Zn": "O at 1.94, O at 2.07, Zr at 2.70, Zr at 2.83 Å", "unpaired_electrons_tried_in_either_method": [0, 2], "starts": {"HSE06": 1, "r²SCAN": 22}, "largest_force_ev_per_angstrom": 0.017, "relaxed_positions_of_atoms_that_moved_over_0.15_angstrom": {"O2": [2.56, 5.66, 9.7], "O7": [4.6, 0.86, 9.27], "O17": [1.77, 2.13, 8.28], "O24": [4.58, 2.68, 0.52], "O36": [4.38, 11.38, 4.79], "O69": [5.54, 10.79, 7.04], "Zr93": [4.22, 0.78, 7.07], "Zr108": [6.02, 1.09, 11.05], "Zn109": [3.82, 2.62, 9.53]}}]}